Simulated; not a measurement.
{"formula": "Zn2PdO4", "space_group": "P4_122", "property": "band gap", "method": {"name": "HSE06, without phonons or spin–orbit coupling, but for the values that name the coupling", "program": "dft", "known_error": "We have no test on such crystals, and in our tests on nine compounds of Pd, Pt or Ir without moments, none an oxide, fluoride or chloride, HSE06 missed the measured gap by 0.3 eV on average, either way."}, "notes": ["If this gap lies between the filled and the empty d levels of Pd, excitations within that shell can absorb light far below it.", "HSE06's band edges were sought on its k-mesh, at points where the ground state's bands lie at or near their edges, and where its own levels pointed to a narrower gap. So a place that symmetry doesn't fix is usually taken from those bands, and is only rough.", "Coordinates of k are in the reciprocal axes of the conventional cell."], "values": {"band_gap_eV": 2.89, "gap_type": "indirect", "valence_top_at": "R", "conduction_bottom_at": "A", "least_direct_gap_eV": 3.01, "least_direct_gap_at": "near k = (0.5, 0.5, 0.46)", "band_gap_with_spin_orbit_eV": 2.87}, "structure": {"cell": {"a": 6.024, "c": 8.437}, "sites": [["Zn", "4a", 0, 0.2352, 0], ["Zn", "4c", 0.2516, 0.2516, 0.375], ["Pd", "4b", 0.5, 0.2481, 0], ["O", "8d", 0.0186, 0.2616, 0.7541], ["O", "8d", 0.2563, 0.4802, 0.9874]], "relaxed_in": "r²SCAN", "starting_structure": "a calculated one from the Alexandria database"}, "ground_state": {"method": "r²SCAN", "program": "dft", "energy_above_hull_meV_per_atom": 0, "band_gap_eV": 1.6, "magnetic_order": "none"}, "notes_on_the_results": {"notes": ["The gap with spin–orbit coupling is HSE06's, less the 0.02 eV that the coupling takes from the gap in r²SCAN on this structure."]}, "run_times": {"this_property": ["HSE06 single point with band energies (28 atoms, 32 k-points, bands at 3 k-points): 68 s on 16 vCPUs (Intel Xeon).", "r²SCAN+SOC single point with band energies (28 atoms, 36 k-points, with a search for the band edges over many further k-points): 1.7 min on 16 vCPUs (AMD EPYC).", "Together these used 45 vCPU-minutes.", "Of these, the runs added for a study of the band edges with spin–orbit coupling (methods run: r²SCAN+SOC) used 27 vCPU-minutes.", "A calculation may also rest on runs that weren't added for it."]}}